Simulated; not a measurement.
{"formula": "KOsF6", "space_group": "R-3", "property": "electronic permittivity and Born charges", "method": {"name": "HSE06 perturbation theory, with the ions held, on the structure from r²SCAN, in its magnetic order", "program": "dft", "known_error": "In our tests of HSE06 on 15 magnetic insulators, beside four in which it gave no value or didn't finish, the electronic permittivity was typically 6% from the measured one, and no crystal's mean error was much over 10%, except in two compounds of Eu, whose values were 20 and 51% too high, but no tested crystal had a moment on a 4d or 5d metal."}, "notes": ["The indices and the reflectance, at normal incidence, hold well below the gap and above the vibrations, and the polarisability is by Clausius and Mossotti's relation. A single permittivity is a mean over directions, and the single index and the reflectance follow from the mean electronic permittivity. The principal indices are listed lowest first, and the birefringence is their spread.", "Tensors have x along a and y in the plane of a and b, and a Born tensor is that of the atom at its site's listed position, with a row for each direction of the field.", "The structure's stability wasn't tested in HSE06.", "The values leave out spin–orbit coupling.", "The remaining notes are on the crystal's structure and ground state.", "With spin–orbit coupling a gap in r²SCAN is usually too narrow, so it needn't be nearer the real one than the gap without.", "The magnetic orders were compared without spin–orbit coupling, which is strong on Os, and can change which is lowest.", "r²SCAN can choose the wrong magnetic order, or give one to a crystal that really has none."], "caution": "The crystal's structure or ground state is in some doubt; see the notes after the results.", "values": {"electronic_permittivity": 2.25, "refractive_index": 1.5, "principal_refractive_indices": [1.493, 1.493, 1.517], "birefringence": 0.023, "reflectance_below_the_gap": 0.04, "electronic_polarisability_Å3_per_formula_unit": 8.24, "electronic_permittivity_tensor": [[2.23, 0, 0], [0, 2.23, 0], [0, 0, 2.3]], "born_charges_e": [{"site": "K", "mean": 1.3, "tensor": [[1.28, -0.06, 0], [0.06, 1.28, 0], [0, 0, 1.32]]}, {"site": "Os", "mean": 4.43, "tensor": [[4.32, 0.09, 0], [-0.09, 4.32, 0], [0, 0, 4.64]]}, {"site": "F", "mean": -0.95, "tensor": [[-0.54, 0.2, 0.18], [0.21, -1.33, -0.63], [0.15, -0.62, -0.99]]}]}, "structure": {"cell": {"a": 7.423, "c": 7.359}, "sites": [["K", "3a", 0, 0, 0], ["Os", "3b", 0, 0, 0.5], ["F", "18f", 0.0627, 0.2284, 0.6529]], "relaxed_in": "r²SCAN", "starting_structure": "a measured one from the Crystallography Open Database"}, "ground_state": {"method": "r²SCAN", "program": "dft", "energy_above_hull_meV_per_atom": 0, "magnetic_order": "antiferromagnetic"}, "notes_on_the_results": {"notes": ["The remaining notes are on the crystal's structure and ground state.", "Without a U, the gap in r²SCAN of a compound with moments on an open d shell can be several times too narrow."]}, "run_times": {"this_property": ["HSE06 single point (16 atoms, 3×3×3 k-mesh, spin-polarised): 26 s on 16 vCPUs (AMD EPYC).", "HSE06 DFPT permittivity and Born charges with their ground state (16 atoms, 3×3×3 k-mesh, further k-points of its own for the field's response, spin-polarised): 92 s on 32 vCPUs (AMD EPYC).", "Together these used 56 vCPU-minutes."]}}